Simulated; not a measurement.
{"formula": "CdSe", "space_group": "P6_3mc", "property": "point defect", "of": {"defect": "Ni on Cd's site", "site": ["Cd", "2a", 0, 0, 0]}, "method": {"name": "HSE06 supercell at one k-point, with the atoms held where r²SCAN+rVV10 left them after a search in PBEsol, and corrected for its size", "program": "VASP 6.6.1, with our DFT code for the band gap and the permittivities, and pydefect 0.10.1 for the correction", "known_error": "Twelve levels of V to Ni in five semiconductors, none an oxide or halide, lay 0.2 eV too near the valence band on average and up to 0.75."}, "notes": ["Charges from +4 to −2 were calculated, in a supercell of 56 atoms whose images lie 11.4 Å apart. There, at one mean-value k-point, away from Γ, VASP relaxed 32 defect structures with PBEsol, and then, with r²SCAN+rVV10, the best at each charge that the defect held. A relaxation stops, often at its first step in the second functional, once it is predicted to gain under 4 meV more in the first or 8 meV in the second, and that gain is counted. One that runs out of steps may have up to 50 meV left. The size correction (after Kumagai and Oba) uses a static permittivity of 9.7 to 9.9 by axis. Of two sites it is on the one that is lowest at a charge of 0, by 0.00 eV in PBEsol. Its other charges were started only there, and on another site its levels may differ.", "Where Ni has a partly filled d or f shell, its levels are less sure, since its structures and spins are r²SCAN's, and a hybrid too can misplace such a shell.", "An electron that might trap itself beside it wasn't sought. Places off the site weren't searched at a charge of 0, and so small an ion may lie lower at one. Only the nearest neighbours are listed, so longer bonds may be left out.", "The remaining notes are on the crystal's structure and ground state.", "A crystal with this formula and space group has been made, but this one began from another, predicted structure, and needn't have the same arrangement of atoms."], "caution": "The crystal's structure or ground state is in some doubt; see the notes after the results.", "values": {"host_band_gap_eV": 1.55, "stable_charges": [0], "transition_levels": []}, "structure": {"cell": {"a": 4.316, "c": 14.081}, "sites": [["Cd", "2a", 0, 0, 0], ["Cd", "2b", "1/3", "2/3", 0.2501], ["Se", "2a", 0, 0, 0.1877], ["Se", "2b", "1/3", "2/3", 0.4379]], "relaxed_in": "r²SCAN+rVV10", "starting_structure": "a calculated one from the Open Quantum Materials Database"}, "ground_state": {"method": "r²SCAN+rVV10", "program": "our DFT code", "energy_above_hull_meV_per_atom": 0, "magnetic_order": "none"}, "notes_on_the_results": {"notes": ["VASP then ran HSE06 on three of the defect's structures and on the perfect cell, with the atoms held. Those are the states that were stable in r²SCAN or might become so, and the hybrid hasn't tested any other charge. The valence-band top is the perfect cell's highest level, moved by r²SCAN's step from its k-point to the true top, and the gap of 1.6 eV is HSE06's by our DFT code.", "The defect is neutral at every Fermi level, with no level found in the gap. No positive state was found to be stable in the gap (though the crossing (+1/0) lies only 0.26 eV inside the valence band). No negative state was found to be stable in the gap (though the crossing (0/−1) lies only 0.29 eV inside the conduction band).", "Counting from the valence-band top, the study from r²SCAN+rVV10's energies, in the same gap, has (+1/0) at 0.19 eV.", "At a charge of 0, with two unpaired electrons and 88% of the atoms' spin on one Ni, it has 4 Se at 2.41 Å, where Cd had 4 Se at 2.64 Å.", "The remaining notes are on the crystal's structure and ground state.", "At its size, the gap in r²SCAN+rVV10 is typically 20 to 40% too narrow, by our tests, and can be under half the real one."]}, "run_times": {"this_property": ["Our DFT code, r²SCAN single point, 2 runs (8 atoms): 8 s (54 k-points) and 14 s (243 k-points) on 4 vCPUs (AMD EPYC).", "Our DFT code, r²SCAN single point with band energies, 3 runs (8 atoms): from 9 s (54 k-points, bands at 3 k-points) to 13 s (54 k-points, bands at 46 k-points) on 4 vCPUs (AMD EPYC), summing to 34 s.", "Our DFT code, HSE06 single point (8 atoms, 98 k-points): 45 s on 16 vCPUs (AMD EPYC).", "Our DFT code, r²SCAN DFPT Γ-point phonons, permittivity and Born charges with their ground state (8 atoms, 147 k-points, 400-point k-mesh for the density and further k-points of its own for the field's response): 86 s on 16 vCPUs (AMD EPYC).", "pydefect, finite-size charge corrections, 35 runs: 2 to 3 s each on 4 vCPUs, summing to 81 s.", "Its runs, timed or not, include those on the perfect crystal, and the semilocal search for the defect's structures."]}}